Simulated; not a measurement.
{"material": "amorphous Ga₁O₁.₀₉N₀.₂₇ on Ge", "family": "amorphous insulators on silicon, germanium and other cubic channels", "design": {"channel": "Ge", "host": "Ga", "guest": null, "share": 0.4, "nitrogen": 0.2}, "what": "one periodic stack of amorphous Ga₁O₁.₀₉N₀.₂₇ and Ge(001), with two interfaces", "formula": "Ga67Ge88N21O85", "method": "A stack is periodic, with two abrupt interfaces on Ge(001), and has no native oxide, interlayer, hydrogen or fixed charge. The insulator has just enough extra anions to take the electrons of the faces' cut bonds. The insulator was melted and quenched between the faces by the learned potential PET-MAD, with every mass set to 25 u, under restraints that keep the channel whole, its back bonds free of anions, the anions apart and the film unpolarised. Then r²SCAN relaxed it for up to about eight steps at one k-point, with the channel's inner planes held, and lined up the two sides by the potentials at their atoms. The insulator's edges are medians over 6 cells of the glass alone, which PET-MAD quenched and r²SCAN relaxed. They are from PBE0 with 1/ε∞ of exact exchange, in one snapshot of PET-MAD's zero-point and 300 K vibrations. The channel's edges are HSE06's at r²SCAN's lattice, with the valence edge raised as spin–orbit coupling raises r²SCAN's. The code is our DFT code, but for the channel's lattice and spin–orbit shift and the glass's ε∞, which are VASP's.", "check_against_measurements": {"summary": "This method failed its check, against internal photoemission from one group on 12 channels and photoemission from seven groups on silicon. Between channels, a change in the insulator's conduction edge over the channel's valence edge was 0.68 eV off (root mean square), where 0.5 was allowed and predicting no change gives 0.70. A change of insulator was 0.69 eV off for electrons, against 0.64, and 0.87 for holes, against 0.92. Without silica, both were about twice as far off as predicting no change. Against internal photoemission, the conduction edges of insulators other than silica lay 0.5 eV too low on silicon, on average, and 0.5 eV too high on germanium. Barriers for holes were 0.7 eV too high on average, and Al₂O₃'s and HfO₂'s on silicon 0.9 to 2.3 eV too high. Nine of the alloy channels weren't compared, SiGe among them. The channel's gap, which the barrier for electrons subtracts, is unchecked, as are the density, the permittivity and the bonds.", "properties": {}}, "caveats": ["The potential feels no long-range field, and it sets where the ions near the interface end up, and so the interface's dipole. Melting eight pairs again in r²SCAN moved their mean barriers by up to 0.7 eV, and the standard errors leave that out.", "A stack has a gap if r²SCAN gives it over 0.3 eV at its one k-point. The others are averaged in, and the mean is unsound if they are the majority.", "By our own rule, a cell is partly crystallised if its cations' strongest Bragg peak is over half a perfect crystal's. Glassy ones have 0.15 to 0.4 of it, and some lie between.", "The hybrid's gaps of these glasses can miss those of real films by about 2 eV either way. Silica's is 9.9 eV against a measured 8.9 (Afanas'ev and Stesmans, 2000)."], "this_stack": {"electron_barrier_ev": 0.21, "hole_barrier_ev": 2.807, "r2scan_gap_at_one_k_point_ev": 0.598}, "mean_of_all_stacks": {"electron_barrier_ev": 0.213, "hole_barrier_ev": 2.801, "percent_with_a_gap": 60.0}, "partly_crystallised": false, "strongest_bragg_peak_of_the_cations": 0.201, "mean_atom_of_the_channel_faces": {"bonds_to_insulator_anions": 2.0, "bonds_to_insulator_cations": 0.0, "bonds_along_the_face": 0.0, "share_with_under_four_bonds": 0.062}, "largest_force_left_ev_angstrom": 0.313, "quench_ps": 14.4, "structure_from_learned_potential": {"lattice_angstrom": [[11.361, 0.0, 0.0], [0.0, 11.361, 0.0], [0.0, 0.0, 32.943]], "sites_fractional": [["Ge", 0.0141, 0.0055, 0.4151], ["Ge", 0.2446, 0.265, 0.4344], ["Ge", 0.9952, 0.5933, 0.4502], ["Ge", 0.2637, 0.701, 0.4375], ["Ge", 0.5234, 0.06, 0.4307], ["Ge", 0.7553, 0.236, 0.4229], ["Ge", 0.5353, 0.5196, 0.4407], ["Ge", 0.7235, 0.7629, 0.4376], ["Ge", 0.1002, 0.3926, 0.3957], ["Ge", 0.3726, 0.1508, 0.3874], ["Ge", 0.1593, 0.8647, 0.3917], ["Ge", 0.3911, 0.6067, 0.3886], ["Ge", 0.6346, 0.3854, 0.3905], ["Ge", 0.8792, 0.1262, 0.3766], ["Ge", 0.6181, 0.8942, 0.3914], ["Ge", 0.8682, 0.6486, 0.3928], ["Ge", 0.0108, 0.2618, 0.3437], ["Ge", 0.2615, 0.005, 0.3461], ["Ge", 0.0078, 0.7583, 0.3478], ["Ge", 0.2457, 0.4911, 0.3479], ["Ge", 0.5066, 0.2623, 0.3452], ["Ge", 0.7461, 0.9942, 0.343], ["Ge", 0.5005, 0.7536, 0.3478], ["Ge", 0.7581, 0.5082, 0.3472], ["Ge", 0.125, 0.125, 0.3018], ["Ge", 0.375, 0.375, 0.3018], ["Ge", 0.125, 0.625, 0.3018], ["Ge", 0.375, 0.875, 0.3018], ["Ge", 0.625, 0.125, 0.3018], ["Ge", 0.875, 0.375, 0.3018], ["Ge", 0.625, 0.625, 0.3018], ["Ge", 0.875, 0.875, 0.3018], ["Ge", 0.0, 0.0, 0.2587], ["Ge", 0.25, 0.25, 0.2587], ["Ge", 0.0, 0.5, 0.2587], ["Ge", 0.25, 0.75, 0.2587], ["Ge", 0.5, 0.0, 0.2587], ["Ge", 0.75, 0.25, 0.2587], ["Ge", 0.5, 0.5, 0.2587], ["Ge", 0.75, 0.75, 0.2587], ["Ge", 0.125, 0.375, 0.2155], ["Ge", 0.375, 0.125, 0.2155], ["Ge", 0.125, 0.875, 0.2155], ["Ge", 0.375, 0.625, 0.2155], ["Ge", 0.625, 0.375, 0.2155], ["Ge", 0.875, 0.125, 0.2155], ["Ge", 0.625, 0.875, 0.2155], ["Ge", 0.875, 0.625, 0.2155], ["Ge", 0.0, 0.25, 0.1724], ["Ge", 0.25, 0.0, 0.1724], ["Ge", 0.0, 0.75, 0.1724], ["Ge", 0.25, 0.5, 0.1724], ["Ge", 0.5, 0.25, 0.1724], ["Ge", 0.75, 0.0, 0.1724], ["Ge", 0.5, 0.75, 0.1724], ["Ge", 0.75, 0.5, 0.1724], ["Ge", 0.125, 0.125, 0.1293], ["Ge", 0.375, 0.375, 0.1293], ["Ge", 0.125, 0.625, 0.1293], ["Ge", 0.375, 0.875, 0.1293], ["Ge", 0.625, 0.125, 0.1293], ["Ge", 0.875, 0.375, 0.1293], ["Ge", 0.625, 0.625, 0.1293], ["Ge", 0.875, 0.875, 0.1293], ["Ge", 0.0026, 0.001, 0.0857], ["Ge", 0.2448, 0.2539, 0.0836], ["Ge", 0.0055, 0.4992, 0.0851], ["Ge", 0.2474, 0.7515, 0.0858], ["Ge", 0.4957, 0.006, 0.0845], ["Ge", 0.7464, 0.2537, 0.0844], ["Ge", 0.5037, 0.5004, 0.0842], ["Ge", 0.7457, 0.7504, 0.0865], ["Ge", 0.136, 0.3906, 0.0363], ["Ge", 0.3619, 0.1241, 0.0399], ["Ge", 0.1275, 0.8786, 0.0419], ["Ge", 0.3773, 0.6315, 0.0438], ["Ge", 0.6275, 0.379, 0.0375], ["Ge", 0.8726, 0.1234, 0.0438], ["Ge", 0.6282, 0.883, 0.0433], ["Ge", 0.8742, 0.6245, 0.0462], ["Ge", 0.9802, 0.2693, 0.0036], ["Ge", 0.2574, 0.9795, 0.9918], ["Ge", 0.9816, 0.7654, 0.005], ["Ge", 0.2952, 0.5011, 0.991], ["Ge", 0.479, 0.2613, 0.9991], ["Ge", 0.7744, 0.9781, 0.999], ["Ge", 0.4795, 0.7819, 0.0031], ["Ge", 0.7719, 0.5032, 0.9951], ["Ga", 0.0971, 0.0479, 0.7397], ["O", 0.2564, 0.0506, 0.7745], ["N", 0.3244, 0.7086, 0.4874], ["Ga", 0.9382, 0.2286, 0.7481], ["N", 0.7763, 0.5907, 0.9495], ["Ga", 0.3711, 0.1673, 0.7866], ["Ga", 0.6889, 0.2015, 0.8644], ["Ga", 0.4077, 0.6622, 0.9189], ["Ga", 0.8069, 0.9403, 0.7047], ["O", 0.9988, 0.5214, 0.5727], ["Ga", 0.1493, 0.0074, 0.6505], ["O", 0.4581, 0.4668, 0.6935], ["O", 0.3673, 0.7883, 0.8889], ["N", 0.9344, 0.0115, 0.8926], ["Ga", 0.9258, 0.5028, 0.6222], ["Ga", 0.8261, 0.7005, 0.6823], ["Ga", 0.3373, 0.115, 0.5132], ["O", 0.9259, 0.8234, 0.6952], ["O", 0.3551, 0.3666, 0.452], ["N", 0.2901, 0.8162, 0.7686], ["O", 0.8334, 0.5904, 0.7226], ["O", 0.2356, 0.4615, 0.5265], ["O", 0.9359, 0.129, 0.7997], ["O", 0.0098, 0.218, 0.9526], ["Ga", 0.8856, 0.9788, 0.7841], ["Ga", 0.9238, 0.8678, 0.492], ["Ga", 0.8444, 0.2432, 0.5764], ["N", 0.9973, 0.2761, 0.5355], ["O", 0.8721, 0.075, 0.5842], ["Ga", 0.532, 0.3311, 0.7142], ["O", 0.9064, 0.9239, 0.4402], ["Ga", 0.9684, 0.9561, 0.5702], ["Ga", 0.083, 0.7889, 0.7021], ["Ga", 0.6069, 0.8333, 0.6428], ["Ga", 0.3848, 0.3946, 0.5061], ["O", 0.8762, 0.283, 0.4512], ["N", 0.1996, 0.9999, 0.9405], ["N", 0.1705, 0.9379, 0.701], ["Ga", 0.3095, 0.4566, 0.8143], ["O", 0.8986, 0.8131, 0.5509], ["Ga", 0.8069, 0.3696, 0.8097], ["O", 0.691, 0.4186, 0.67], ["O", 0.0783, 0.9181, 0.6097], ["O", 0.1625, 0.9038, 0.8573], ["N", 0.7076, 0.2036, 0.6137], ["O", 0.3028, 0.5364, 0.6305], ["O", 0.5163, 0.1757, 0.9572], ["O", 0.0967, 0.1793, 0.8757], ["O", 0.4501, 0.2445, 0.522], ["Ga", 0.9453, 0.1771, 0.8532], ["O", 0.7636, 0.8155, 0.4877], ["Ga", 0.6453, 0.5492, 0.6366], ["N", 0.467, 0.2639, 0.6529], ["Ga", 0.3265, 0.9373, 0.7305], ["Ga", 0.8511, 0.704, 0.835], ["Ga", 0.9984, 0.8764, 0.8685], ["Ga", 0.0277, 0.4747, 0.8531], ["Ga", 0.7719, 0.9549, 0.9045], ["N", 0.2121, 0.1594, 0.4753], ["O", 0.7195, 0.0195, 0.9524], ["Ga", 0.29, 0.9243, 0.899], ["Ga", 0.065, 0.0838, 0.9225], ["N", 0.981, 0.4752, 0.9066], ["Ga", 0.36, 0.3951, 0.6527], ["N", 0.6501, 0.0558, 0.5397], ["Ga", 0.9518, 0.642, 0.5373], ["N", 0.7407, 0.3263, 0.5301], ["O", 0.123, 0.7023, 0.5569], ["Ga", 0.1934, 0.9088, 0.8028], ["O", 0.3035, 0.6258, 0.81], ["Ga", 0.1055, 0.3951, 0.5563], ["O", 0.7247, 0.2337, 0.8128], ["O", 0.2148, 0.4613, 0.7664], ["Ga", 0.463, 0.6286, 0.7043], ["O", 0.7693, 0.6138, 0.5435], ["Ga", 0.6064, 0.5467, 0.7879], ["O", 0.0281, 0.472, 0.6656], ["Ga", 0.1584, 0.7699, 0.6065], ["O", 0.5284, 0.714, 0.9571], ["Ga", 0.7268, 0.7744, 0.5466], ["Ga", 0.4748, 0.6701, 0.5096], ["O", 0.4754, 0.472, 0.8186], ["O", 0.3083, 0.2775, 0.8205], ["O", 0.8827, 0.8724, 0.9838], ["O", 0.6415, 0.1978, 0.7147], ["O", 0.4095, 0.0399, 0.879], ["O", 0.2952, 0.5767, 0.9447], ["O", 0.7561, 0.0245, 0.6617], ["Ga", 0.7058, 0.0373, 0.5946], ["O", 0.6386, 0.1622, 0.4551], ["O", 0.0919, 0.16, 0.6427], ["O", 0.0752, 0.658, 0.7395], ["O", 0.7271, 0.6819, 0.7997], ["Ga", 0.9119, 0.341, 0.924], ["Ga", 0.5932, 0.0607, 0.7462], ["O", 0.8086, 0.6113, 0.6351], ["O", 0.72, 0.8014, 0.8937], ["O", 0.5115, 0.0907, 0.797], ["Ga", 0.2324, 0.3286, 0.7354], ["O", 0.7034, 0.8059, 0.6872], ["O", 0.6648, 0.0401, 0.8689], ["Ga", 0.6246, 0.2021, 0.5164], ["N", 0.7236, 0.9475, 0.7578], ["Ga", 0.4516, 0.0981, 0.6643], ["Ga", 0.3765, 0.9413, 0.5996], ["Ga", 0.1811, 0.5516, 0.6698], ["Ga", 0.0209, 0.303, 0.6581], ["O", 0.6323, 0.4258, 0.75], ["O", 0.5656, 0.7926, 0.5301], ["N", 0.4601, 0.0145, 0.7131], ["Ga", 0.887, 0.3527, 0.5003], ["O", 0.22, 0.3793, 0.6828], ["N", 0.5292, 0.678, 0.7567], ["N", 0.5875, 0.4626, 0.5929], ["O", 0.1908, 0.3461, 0.6015], ["Ga", 0.7559, 0.1847, 0.6693], ["O", 0.1487, 0.5919, 0.4421], ["Ga", 0.6614, 0.6793, 0.9234], ["N", 0.5332, 0.6767, 0.65], ["Ga", 0.4418, 0.189, 0.9086], ["Ga", 0.5283, 0.9887, 0.8434], ["O", 0.9528, 0.3392, 0.8346], ["N", 0.313, 0.8051, 0.6185], ["Ga", 0.9579, 0.5502, 0.7588], ["O", 0.993, 0.7173, 0.4866], ["Ga", 0.771, 0.4328, 0.7183], ["O", 0.8283, 0.2333, 0.8931], ["Ga", 0.2299, 0.6412, 0.7591], ["O", 0.3867, 0.2674, 0.7414], ["O", 0.037, 0.6896, 0.9636], ["O", 0.8893, 0.2593, 0.6913], ["N", 0.5202, 0.5021, 0.4991], ["O", 0.8893, 0.8619, 0.8244], ["Ga", 0.5911, 0.3153, 0.6174], ["O", 0.3093, 0.27, 0.912], ["O", 0.3003, 0.0696, 0.6306], ["O", 0.4015, 0.3894, 0.9828], ["O", 0.5594, 0.2883, 0.8819], ["Ga", 0.4159, 0.7418, 0.7969], ["O", 0.7014, 0.8617, 0.5964], ["O", 0.3942, 0.6307, 0.5588], ["Ga", 0.3987, 0.6635, 0.6136], ["Ga", 0.565, 0.4456, 0.8647], ["O", 0.9491, 0.7211, 0.8816], ["O", 0.1057, 0.2161, 0.737], ["O", 0.374, 0.8778, 0.9801], ["O", 0.1013, 0.6951, 0.6543], ["O", 0.4559, 0.0138, 0.4765], ["O", 0.2049, 0.1231, 0.5533], ["O", 0.9606, 0.5846, 0.8143], ["O", 0.2928, 0.6365, 0.7065], ["O", 0.3914, 0.9887, 0.5473], ["O", 0.9167, 0.3405, 0.615], ["O", 0.0125, 0.9938, 0.5167], ["O", 0.9258, 0.0561, 0.7288], ["O", 0.8663, 0.3695, 0.9804], ["Ga", 0.6601, 0.4767, 0.5415], ["Ga", 0.2101, 0.1908, 0.6026], ["Ga", 0.2185, 0.2841, 0.8686], ["O", 0.0531, 0.9279, 0.7756], ["Ga", 0.536, 0.9527, 0.523], ["Ga", 0.9355, 0.6184, 0.9277], ["O", 0.7017, 0.4781, 0.8336], ["O", 0.5423, 0.58, 0.8964], ["O", 0.5316, 0.8467, 0.8161], ["O", 0.1883, 0.4409, 0.8536], ["Ga", 0.2486, 0.6306, 0.5312], ["N", 0.8868, 0.3909, 0.758], ["Ga", 0.0855, 0.1483, 0.5133], ["O", 0.5198, 0.9757, 0.6284], ["O", 0.9517, 0.5042, 0.4927], ["O", 0.6092, 0.6607, 0.4521], ["Ga", 0.6461, 0.8023, 0.7734]]}, "structure_after_r2scan": {"lattice_angstrom": [[11.361, 0.0, 0.0], [0.0, 11.361, 0.0], [0.0, 0.0, 32.943]], "sites_fractional": [["Ge", 0.002, 0.9912, 0.4117], ["Ge", 0.2348, 0.2547, 0.4352], ["Ge", 0.9863, 0.583, 0.449], ["Ge", 0.2554, 0.6925, 0.4384], ["Ge", 0.5161, 0.0533, 0.4295], ["Ge", 0.7507, 0.227, 0.4213], ["Ge", 0.5295, 0.5132, 0.4393], ["Ge", 0.7161, 0.7564, 0.4368], ["Ge", 0.0912, 0.3863, 0.3971], ["Ge", 0.367, 0.1486, 0.3876], ["Ge", 0.1591, 0.8613, 0.393], ["Ge", 0.3836, 0.6021, 0.3891], ["Ge", 0.6333, 0.3813, 0.3908], ["Ge", 0.8741, 0.1212, 0.3743], ["Ge", 0.6133, 0.8897, 0.3913], ["Ge", 0.8635, 0.6481, 0.3927], ["Ge", 0.0087, 0.2593, 0.3432], ["Ge", 0.2586, 0.0022, 0.3458], ["Ge", 0.0054, 0.7576, 0.3479], ["Ge", 0.2397, 0.485, 0.348], ["Ge", 0.504, 0.2592, 0.3452], ["Ge", 0.7405, 0.9883, 0.3418], ["Ge", 0.4961, 0.7485, 0.3473], ["Ge", 0.7563, 0.5063, 0.3468], ["Ge", 0.125, 0.125, 0.3018], ["Ge", 0.375, 0.375, 0.3018], ["Ge", 0.125, 0.625, 0.3018], ["Ge", 0.375, 0.875, 0.3018], ["Ge", 0.625, 0.125, 0.3018], ["Ge", 0.875, 0.375, 0.3018], ["Ge", 0.625, 0.625, 0.3018], ["Ge", 0.875, 0.875, 0.3018], ["Ge", 0.0, 0.0, 0.2587], ["Ge", 0.25, 0.25, 0.2587], ["Ge", 0.0, 0.5, 0.2587], ["Ge", 0.25, 0.75, 0.2587], ["Ge", 0.5, 0.0, 0.2587], ["Ge", 0.75, 0.25, 0.2587], ["Ge", 0.5, 0.5, 0.2587], ["Ge", 0.75, 0.75, 0.2587], ["Ge", 0.125, 0.375, 0.2155], ["Ge", 0.375, 0.125, 0.2155], ["Ge", 0.125, 0.875, 0.2155], ["Ge", 0.375, 0.625, 0.2155], ["Ge", 0.625, 0.375, 0.2155], ["Ge", 0.875, 0.125, 0.2155], ["Ge", 0.625, 0.875, 0.2155], ["Ge", 0.875, 0.625, 0.2155], ["Ge", 0.0, 0.25, 0.1724], ["Ge", 0.25, 0.0, 0.1724], ["Ge", 0.0, 0.75, 0.1724], ["Ge", 0.25, 0.5, 0.1724], ["Ge", 0.5, 0.25, 0.1724], ["Ge", 0.75, 0.0, 0.1724], ["Ge", 0.5, 0.75, 0.1724], ["Ge", 0.75, 0.5, 0.1724], ["Ge", 0.125, 0.125, 0.1293], ["Ge", 0.375, 0.375, 0.1293], ["Ge", 0.125, 0.625, 0.1293], ["Ge", 0.375, 0.875, 0.1293], ["Ge", 0.625, 0.125, 0.1293], ["Ge", 0.875, 0.375, 0.1293], ["Ge", 0.625, 0.625, 0.1293], ["Ge", 0.875, 0.875, 0.1293], ["Ge", 0.0004, 0.0009, 0.0857], ["Ge", 0.2444, 0.2529, 0.0838], ["Ge", 0.0056, 0.4981, 0.0855], ["Ge", 0.2486, 0.7502, 0.0864], ["Ge", 0.4951, 0.005, 0.0849], ["Ge", 0.7471, 0.252, 0.0845], ["Ge", 0.5036, 0.4992, 0.0847], ["Ge", 0.7456, 0.7492, 0.087], ["Ge", 0.1327, 0.3868, 0.0357], ["Ge", 0.3597, 0.1209, 0.04], ["Ge", 0.1247, 0.8743, 0.0428], ["Ge", 0.3764, 0.6283, 0.0438], ["Ge", 0.6249, 0.3755, 0.0377], ["Ge", 0.8676, 0.1186, 0.0422], ["Ge", 0.6256, 0.879, 0.0434], ["Ge", 0.8726, 0.6215, 0.0469], ["Ge", 0.9758, 0.2655, 0.0036], ["Ge", 0.2519, 0.975, 0.9928], ["Ge", 0.9812, 0.7598, 0.0057], ["Ge", 0.2931, 0.4959, 0.9922], ["Ge", 0.4756, 0.2582, 0.9999], ["Ge", 0.7704, 0.9678, 0.9977], ["Ge", 0.4763, 0.7791, 0.0029], ["Ge", 0.7688, 0.4995, 0.9969], ["Ga", 0.0776, 0.0352, 0.7394], ["O", 0.2465, 0.0391, 0.7751], ["N", 0.3132, 0.6959, 0.4889], ["Ga", 0.9228, 0.2215, 0.7472], ["N", 0.7712, 0.5882, 0.9511], ["Ga", 0.3548, 0.1561, 0.7897], ["Ga", 0.6756, 0.1921, 0.8648], ["Ga", 0.3997, 0.6578, 0.9197], ["Ga", 0.7896, 0.9361, 0.7026], ["O", 0.9787, 0.5026, 0.572], ["Ga", 0.1318, 0.9929, 0.6498], ["O", 0.4571, 0.4387, 0.6923], ["O", 0.3578, 0.7825, 0.8892], ["N", 0.9251, 0.004, 0.8921], ["Ga", 0.9095, 0.486, 0.622], ["Ga", 0.8086, 0.691, 0.6813], ["Ga", 0.3309, 0.107, 0.5144], ["O", 0.9089, 0.8147, 0.6933], ["O", 0.3466, 0.3552, 0.4528], ["N", 0.2735, 0.8046, 0.7672], ["O", 0.8181, 0.5872, 0.7239], ["O", 0.2249, 0.4428, 0.528], ["O", 0.9086, 0.1246, 0.8001], ["O", 0.9994, 0.2118, 0.9523], ["Ga", 0.8665, 0.9722, 0.7845], ["Ga", 0.9183, 0.8573, 0.4929], ["Ga", 0.8248, 0.2301, 0.5749], ["N", 0.9854, 0.2607, 0.5354], ["O", 0.8562, 0.064, 0.5861], ["Ga", 0.5179, 0.3255, 0.7275], ["O", 0.8999, 0.9253, 0.443], ["Ga", 0.9523, 0.9446, 0.5714], ["Ga", 0.0646, 0.7768, 0.7019], ["Ga", 0.5913, 0.8101, 0.6405], ["Ga", 0.3777, 0.3837, 0.5063], ["O", 0.8718, 0.2636, 0.4512], ["N", 0.1907, 0.9928, 0.9413], ["N", 0.1508, 0.9257, 0.7013], ["Ga", 0.2947, 0.4506, 0.8167], ["O", 0.8864, 0.8021, 0.5508], ["Ga", 0.7932, 0.3626, 0.8109], ["O", 0.6918, 0.3965, 0.6713], ["O", 0.062, 0.8995, 0.6102], ["O", 0.1547, 0.8963, 0.8575], ["N", 0.6776, 0.1929, 0.6111], ["O", 0.2911, 0.5168, 0.632], ["O", 0.5089, 0.1698, 0.9578], ["O", 0.085, 0.1698, 0.8757], ["O", 0.4476, 0.2351, 0.5234], ["Ga", 0.9334, 0.168, 0.8538], ["O", 0.7555, 0.8076, 0.4872], ["Ga", 0.6327, 0.5171, 0.6367], ["N", 0.4031, 0.2321, 0.6315], ["Ga", 0.307, 0.9283, 0.7297], ["Ga", 0.8214, 0.7076, 0.8418], ["Ga", 0.9912, 0.8696, 0.8676], ["Ga", 0.0114, 0.47, 0.8533], ["Ga", 0.7648, 0.9421, 0.9017], ["N", 0.2059, 0.1458, 0.4761], ["O", 0.7046, 0.9875, 0.9506], ["Ga", 0.2803, 0.918, 0.8997], ["Ga", 0.0552, 0.0758, 0.9231], ["N", 0.9676, 0.4688, 0.907], ["Ga", 0.3454, 0.3771, 0.6547], ["N", 0.64, 0.0419, 0.5395], ["Ga", 0.9374, 0.624, 0.5361], ["N", 0.7315, 0.3134, 0.5283], ["O", 0.109, 0.6805, 0.5575], ["Ga", 0.1818, 0.8995, 0.8026], ["O", 0.2899, 0.6183, 0.8103], ["Ga", 0.0916, 0.3771, 0.5575], ["O", 0.6987, 0.2346, 0.8131], ["O", 0.199, 0.4511, 0.7691], ["Ga", 0.452, 0.6082, 0.7042], ["O", 0.7567, 0.6013, 0.5425], ["Ga", 0.5955, 0.5462, 0.7915], ["O", 0.0152, 0.4551, 0.6642], ["Ga", 0.1437, 0.7514, 0.6065], ["O", 0.523, 0.715, 0.9557], ["Ga", 0.7166, 0.7632, 0.5452], ["Ga", 0.463, 0.6561, 0.5102], ["O", 0.4616, 0.4644, 0.8201], ["O", 0.296, 0.269, 0.8231], ["O", 0.8859, 0.8694, 0.9841], ["O", 0.6111, 0.1943, 0.7141], ["O", 0.3998, 0.0334, 0.8792], ["O", 0.2887, 0.5735, 0.9463], ["O", 0.734, 0.0308, 0.6631], ["Ga", 0.6893, 0.0245, 0.5957], ["O", 0.6329, 0.1529, 0.4535], ["O", 0.0978, 0.15, 0.6457], ["O", 0.0605, 0.6482, 0.7403], ["O", 0.7092, 0.6782, 0.8015], ["Ga", 0.8994, 0.3338, 0.9243], ["Ga", 0.573, 0.0498, 0.7438], ["O", 0.7923, 0.5938, 0.6357], ["O", 0.7174, 0.7791, 0.8882], ["O", 0.4969, 0.0798, 0.7961], ["Ga", 0.2127, 0.3177, 0.7387], ["O", 0.6881, 0.7991, 0.6853], ["O", 0.6556, 0.028, 0.8672], ["Ga", 0.6201, 0.1866, 0.5139], ["N", 0.7054, 0.9395, 0.7561], ["Ga", 0.4294, 0.0751, 0.6598], ["Ga", 0.3612, 0.9153, 0.5971], ["Ga", 0.1665, 0.5342, 0.6702], ["Ga", 0.0105, 0.2862, 0.6538], ["O", 0.623, 0.4264, 0.7533], ["O", 0.5547, 0.7796, 0.5294], ["N", 0.4404, 0.0047, 0.7109], ["Ga", 0.8802, 0.3378, 0.4993], ["O", 0.2103, 0.369, 0.6865], ["N", 0.5147, 0.6671, 0.7563], ["N", 0.572, 0.4433, 0.5906], ["O", 0.158, 0.3339, 0.606], ["Ga", 0.7322, 0.1971, 0.6669], ["O", 0.1408, 0.5839, 0.4432], ["Ga", 0.653, 0.6655, 0.9233], ["N", 0.5228, 0.6511, 0.6498], ["Ga", 0.4292, 0.1816, 0.9102], ["Ga", 0.5155, 0.9802, 0.8427], ["O", 0.9388, 0.3313, 0.8356], ["N", 0.3008, 0.7796, 0.6172], ["Ga", 0.9398, 0.547, 0.7616], ["O", 0.9807, 0.7047, 0.4867], ["Ga", 0.7599, 0.43, 0.7197], ["O", 0.8146, 0.2246, 0.8935], ["Ga", 0.2158, 0.6296, 0.7591], ["O", 0.371, 0.2598, 0.7451], ["O", 0.0349, 0.6826, 0.9641], ["O", 0.88, 0.2432, 0.6903], ["N", 0.5129, 0.492, 0.4978], ["O", 0.8712, 0.8587, 0.8258], ["Ga", 0.5449, 0.2857, 0.604], ["O", 0.2946, 0.2593, 0.9141], ["O", 0.2836, 0.032, 0.6298], ["O", 0.3994, 0.3858, 0.9823], ["O", 0.5455, 0.2782, 0.8826], ["Ga", 0.4004, 0.7333, 0.7955], ["O", 0.6898, 0.8461, 0.5961], ["O", 0.3837, 0.6089, 0.5585], ["Ga", 0.3876, 0.6393, 0.6132], ["Ga", 0.5525, 0.4347, 0.8657], ["O", 0.9441, 0.7168, 0.8826], ["O", 0.0907, 0.2033, 0.7406], ["O", 0.3687, 0.874, 0.9807], ["O", 0.0901, 0.68, 0.6555], ["O", 0.4512, 0.0066, 0.4758], ["O", 0.2086, 0.132, 0.5556], ["O", 0.9389, 0.5796, 0.8165], ["O", 0.2838, 0.6118, 0.7077], ["O", 0.3795, 0.972, 0.546], ["O", 0.8926, 0.3236, 0.6151], ["O", 0.008, 0.9824, 0.5197], ["O", 0.9093, 0.0426, 0.7297], ["O", 0.8615, 0.366, 0.9812], ["Ga", 0.6488, 0.4637, 0.5397], ["Ga", 0.2332, 0.1888, 0.6073], ["Ga", 0.2043, 0.2779, 0.8708], ["O", 0.0381, 0.9248, 0.7788], ["Ga", 0.5257, 0.9398, 0.5219], ["Ga", 0.9311, 0.6138, 0.9288], ["O", 0.6899, 0.4729, 0.8362], ["O", 0.5316, 0.5696, 0.8975], ["O", 0.5147, 0.8387, 0.8152], ["O", 0.1735, 0.4338, 0.8553], ["Ga", 0.236, 0.6122, 0.5313], ["N", 0.8729, 0.3837, 0.7588], ["Ga", 0.0831, 0.1366, 0.5157], ["O", 0.5046, 0.9524, 0.6265], ["O", 0.9387, 0.4919, 0.491], ["O", 0.6039, 0.6527, 0.4505], ["Ga", 0.63, 0.7946, 0.7723]]}, "definitions": "The barrier for holes is the channel's valence edge less the insulator's, and that for electrons is the insulator's conduction edge less the channel's. By our own rule, the glass's valence edge passes over one filled level for every 20 anions, which in oxides usually puts it 0.2 to 0.7 eV under the highest, and with nitrogen can put it further. Its conduction edge passes over up to as many empty levels that are spread over fewer than ten atoms.", "run_times": ["r²SCAN and HSE06 on the channel's crystal in our DFT code (8 atoms): 44 s on 16 vCPUs (Intel Xeon).", "melt, quench and vibrations of the glass with PET-MAD, 6 runs (130 atoms): 6,587 to 6,992 s each on 4 vCPUs (AMD EPYC).", "r²SCAN relaxation of the glass in our DFT code, 6 runs (130 atoms): 190 to 612 s each on 16 vCPUs (AMD EPYC, Intel Xeon).", "levels of the glass in our DFT code, once with HSE06 and twice with dielectric-dependent PBE0, 6 runs (130 atoms): 542 to 1,882 s each on 16 vCPUs (AMD EPYC, Intel Xeon).", "melt and quench of the insulator on the channel with PET-MAD, 10 runs (261 atoms): 1,251 to 1,640 s each on 16 vCPUs (AMD EPYC).", "r²SCAN relaxation of the stack in our DFT code, 10 runs (261 atoms): 333 to 1,346 s each on 16 vCPUs (AMD EPYC, Intel Xeon)."]}